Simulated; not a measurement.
{"formula": "Y2Mg17", "space_group": "R-3m", "property": "plasma frequency and Fermi velocity", "method": {"name": "r²SCAN", "program": "The DFT code and BoltzTraP2 26.3.1", "known_error": "In our tests on 28 metals, its plasma frequencies missed the measured ones by 13% in the median and were mostly too high, most of all in the magnets Fe and FeSn, at 1.7 and 2.6 times the measured."}, "notes": ["BoltzTraP2 interpolated the bands from 1008 irreducible k-points. The sums over the Fermi surface are at 300 K, without spin–orbit coupling. The plasma frequency is Drude's, unscreened. All electrons are taken to have one mean free path λ, which isn't calculated. Correlations that make electrons heavier are left out."], "values": {"plasma_frequency_eV": 3.33, "rms_fermi_velocity_1e5_m_per_s": 5.26, "resistivity_times_mean_free_path_1e-16_ohm_m2": 24.9, "lowest_plasma_frequency_eV": 3.2, "highest_plasma_frequency_eV": 3.58, "resistivity_times_mean_free_path_along_best_axis_1e-16_ohm_m2": 21.8, "resistivity_times_mean_free_path_along_worst_axis_1e-16_ohm_m2": 26.8}, "structure": {"cell": {"a": 10.183, "c": 15.167}, "sites": [["Y", "6c", 0, 0, 0.3295], ["Mg", "6c", 0, 0, 0.0992], ["Mg", "9d", 0.5, 0, 0.5], ["Mg", "18f", 0.3044, 0, 0], ["Mg", "18h", 0.1628, 0.8372, 0.4855]], "relaxed_in": "r²SCAN", "starting_structure": "a calculated one from the Alexandria database"}, "ground_state": {"method": "r²SCAN", "program": "dft", "energy_above_hull_meV_per_atom": 14, "magnetic_order": "none"}, "notes_on_the_results": {"notes": ["The plasma frequency is 3.20 eV in the ab plane and 3.58 along c, with a root mean square of 3.33. On their own k-mesh, these sums have 0.37 states per eV and atom at the Fermi level.", "The resistivity times λ is 26.8 × 10⁻¹⁶ Ω m² in the ab plane and 21.8 along c, with a harmonic mean of 24.9."]}, "run_times": {"this_property": ["r²SCAN single point with band energies, 7 runs (19 atoms, 108 k-points): from 8 s (bands at 26 k-points) to 64 s (bands at 1,008 k-points) on 16 vCPUs (AMD EPYC), summing to 3.6 min.", "BoltzTraP2, band interpolation and Boltzmann transport, 4 runs (19 atoms): from 2 s (6 bands, 26 irreducible k-points) to 8 s (7 bands, 1,008 irreducible k-points) on 4 vCPUs (Intel Xeon), summing to 16 s.", "Together these used 59 vCPU-minutes."]}}